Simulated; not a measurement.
{"formula": "Ga2AlN3", "space_group": "Imm2", "property": "large polarons", "method": {"name": "r²SCAN, by Fröhlich's model and Feynman's solution of it, from the band masses, the Born charges and the vibrations at Γ", "program": "dft", "known_error": "In our tests on six simple semiconductors and halides, the electrons' coupling lay within 20% of the value that follows from measurements in five (listed by Devreese, arXiv:cond-mat/0004497) and was half of it in CuCl (whose measured phonon we took from memory), and holes, edges of d or f bands and compounds of Pb, Bi or Po weren't tested."}, "notes": ["Masses are in electron masses, at the polar phonons' energy from each band edge, and α is the Fröhlich coupling. The model leaves out short-range forces, which can trap a carrier whatever its α.", "The remaining notes are on the crystal's structure and ground state.", "The gap in r²SCAN is typically 20 to 30% too narrow, by our tests."], "structure": {"cell": {"a": 3.151, "b": 9.453, "c": 4.451}, "sites": [["Ga", "4d", 0, 0.3341, 0], ["Al", "2a", 0, 0, 0.0011], ["N", "2b", 0, 0.5, 0.7377], ["N", "4d", 0, 0.1627, 0.7565]], "relaxed_in": "r²SCAN", "starting_structure": "a calculated one from the Alexandria database"}, "values": {"electron_frohlich_coupling": 0.524, "electron_polaron_binding_meV": 51, "electron_polaron_mass_m_e": 0.26, "hole_frohlich_coupling": 1.43, "hole_polaron_binding_meV": 140, "hole_polaron_mass_m_e": null, "mean_longitudinal_polar_phonon_meV": 96}, "ground_state": {"method": "r²SCAN", "program": "dft", "energy_above_hull_meV_per_atom": 13, "magnetic_order": "none"}, "notes_on_the_results": {"notes": ["ε∞ is 5.00 and ε₀ is 9.18, and 1/ε∞ − 1/ε₀, as a mean over directions, is 0.0909. The longitudinal polar modes that screen most lie at about 94 meV.", "Electrons, at Γ: the conductivity mass is 0.24, and α uses ⟨√m⟩² = 0.23. Summed over the polar modes, α is 0.52, and with a mean phonon of 96 meV the length √(ħ/2mω) is 13.0 Å. The polaron is bound by 50.8 meV, and its mass is 0.26.", "Holes, at Γ: the conductivity mass is 1.1, and α uses ⟨√m⟩² = 1.7, over 2 bands. Summed over the polar modes, α is 1.43, and with a mean phonon of 96 meV the length √(ħ/2mω) is 4.8 Å. That is only a few atomic spacings, so the model's values are rough. The polaron is bound by 140 meV, and its mass is 1.5. By direction and band, the masses run from about 0.49 to 9.3 or more, so one mass stands for them only roughly. The band is no ellipsoid, and by a rough estimate its warping could change the polaron's mass by over a fifth. So the polaron's mass counts as no value.", "Each band within 0.12 eV of an edge is calculated out to 0.4 Å⁻¹ from it, and interpolated smoothly between the calculated directions. The conductivity mass is from the carriers' mean squared speed in those bands, by Boltzmann's weights. Their kT is set to two fifths of the phonons' energy, so that a parabolic band's current would be carried at that energy.", "For the coupling and the range of masses, a band is taken as a parabola in each direction, which understates α and the polaron's mass where it flattens further out. Where it doesn't reach the phonons' energy, the parabola is fitted where it comes nearest to that, and is rough. In the coupling, a split-off band counts by its Boltzmann factor at 300 K, or is left out if it's over 0.04 eV away and flat in some direction. A polaron's mass is the conductivity mass times the factor that Feynman's whole solution gives for the ellipsoid that best fits its band."]}, "run_times": {"this_property": ["r²SCAN DFPT Γ-point phonons, permittivity and Born charges with their ground state (6 atoms, 240 k-points, further k-points of its own for the field's response): 40 s on 4 vCPUs (Intel Xeon 6975P-C).", "r²SCAN single point with band energies, 2 runs (6 atoms, 135 k-points): 6 s (bands at 49 k-points) and 14 s (bands at 169 k-points) on 4 vCPUs.", "Together these used 4.0 vCPU-minutes."]}}